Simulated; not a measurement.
{"formula": "Y3GaO6", "space_group": "Cmc2_1", "property": "large polarons", "method": {"name": "r²SCAN, by Fröhlich's model and Feynman's solution of it, from the band masses, the Born charges and the vibrations at Γ", "program": "dft", "known_error": "In our tests on six simple semiconductors and halides, the electrons' coupling lay within 20% of the value that follows from measurements in five (listed by Devreese, arXiv:cond-mat/0004497) and was half of it in CuCl (whose measured phonon we took from memory), and holes, edges of d or f bands and compounds of Pb, Bi or Po weren't tested."}, "notes": ["Masses are in electron masses, at the polar phonons' energy from each band edge, and α is the Fröhlich coupling. The model leaves out short-range forces, which can trap a carrier whatever its α.", "Here k is in the reciprocal vectors of the cell that is given.", "The remaining notes are on the crystal's structure and ground state.", "The gap in r²SCAN is typically 20 to 30% too narrow, by our tests."], "caution": "Some of these results are doubtful; see the notes after them.", "structure": {"cell": {"a": 8.845, "b": 11.095, "c": 5.403}, "sites": [["Y", "4a", 0, 0.1023, 0], ["Y", "8b", 0.1933, 0.3946, 0.0467], ["Ga", "4a", 0, 0.3068, 0.5786], ["O", "4a", 0, 0.2849, 0.2421], ["O", "4a", 0, 0.4601, 0.7219], ["O", "8b", 0.1575, 0.2361, 0.7565], ["O", "8b", 0.1604, 0.0167, 0.2742]], "relaxed_in": "r²SCAN", "starting_structure": "a calculated one from the Materials Project"}, "values": {"electron_frohlich_coupling": 1.85, "electron_polaron_binding_meV": 131, "electron_polaron_mass_m_e": 0.69, "hole_frohlich_coupling": 4.78, "hole_polaron_binding_meV": 354, "hole_polaron_mass_m_e": null, "mean_longitudinal_polar_phonon_meV": 69}, "ground_state": {"method": "r²SCAN", "program": "dft", "energy_above_hull_meV_per_atom": 1, "magnetic_order": "none"}, "notes_on_the_results": {"notes": ["ε∞ is 3.84 and ε₀ is 13.5, and 1/ε∞ − 1/ε₀, as a mean over directions, is 0.186. The longitudinal polar modes that screen most lie between 56 and 85 meV.", "Electrons, at Γ: the conductivity mass is 0.49, and α uses ⟨√m⟩² = 0.49. Summed over the polar modes, α is 1.85, and with a mean phonon of 69 meV the length √(ħ/2mω) is 10.6 Å. The polaron is bound by 131 meV, and its mass is 0.69.", "Holes, at the zone-boundary point k = (0, 1, 0): the conductivity mass is 2.0, and α uses ⟨√m⟩² = 3.2. Summed over the polar modes, α is 4.78, and with a mean phonon of 69 meV the length √(ħ/2mω) is 4.1 Å. The polaron is bound by 354 meV, and its mass is 45. With the band's anisotropy, the coupling is taken to add to the polaron's mass as α = 7.55 would in a round band. By direction and band, the masses run from about 0.71 to 16 or more, so one mass stands for them only roughly. The polaron's mass counts as no value, since at so strong a coupling it rises steeply with any error in α, and the carrier may trap itself."]}, "run_times": {"this_property": ["r²SCAN DFPT Γ-point phonons, permittivity and Born charges with their ground state (20 atoms, 48 k-points, 96-point k-mesh for the field's response in a reduced basis): 5.2 min on 16 vCPUs (AMD EPYC).", "r²SCAN single point with band energies, 2 runs (20 atoms, 48 k-points, bands at 56 k-points): 9 to 24 s each on 16 vCPUs (AMD EPYC).", "Together these used 93 vCPU-minutes."]}}